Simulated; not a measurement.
{"formula": "Cs2PaU3O12", "space_group": "R-3m", "property": "orbital make-up of the electronic states", "method": {"name": "r²SCAN, with Löwdin's projections of the states", "program": "our DFT code", "known_error": "In our tests on 61 crystals, our DFT code and VASP agreed within 0.05 eV on a centre and 1 point on a share nine times in ten, but another choice of orbitals often changes a share by 10 to 60% of itself, and typically moves a centre by 0.1 eV, or by 0.3 for an early metal's d and 0.7 for a metal's p."}, "notes": ["Our DFT code projects the states on free atoms' orbitals, made orthogonal by Löwdin's method, and our own script averages over energy, so counts and shares are approximate.", "A shell's centre is the mean energy of the middle 80% of its filled states, over all its element's atoms, and its marks are the means around their 10% and 90% points. Its count includes its share of the bonds, so a formally empty shell has one too.", "What a shell has below the lowest energy that is counted, as in the 2s bands of N, O and F, is left out, so its count can be short.", "Energies are from the Fermi level, and states are counted down to −12 eV, or −17 for Cs 5p. A shell may have gaps between its marks, so its centre is a mean and needn't be a level. Weight in a distant band can pull a mark far out, and the centre too.", "In reality the 5f states of Pa and U are much changed by spin–orbit coupling and by correlation, which are left out, so their figures are only a rough guide.", "Densities of states are of both spins, and are converged to about 5%, except beside narrow peaks and in dips. Those at the Fermi level are averaged over about 0.1 eV, so beside a steep edge they take in its tail.", "The empty d shell of Cs isn't projected on, though those of Ca, Sr and Ba are. So the other atoms' figures take in part of that weight, and can read up to about a fifth higher than they would beside one of those three.", "Most metals' empty p shells aren't projected on, so their neighbours' counts and shares take in part of that weight.", "The d shells of Pa and U are wide enough to take in part of the neighbours' states, so their weight in the filled states and at the Fermi level can be too high.", "These states are calculated without spin–orbit coupling, which would split Cs 5p.", "The remaining notes are on the crystal's structure and ground state.", "Few compounds of Pa have been made, so a missing competing phase is likelier than usual.", "r²SCAN can give a metal moments that are too large, or that the real one lacks, and can choose the wrong order."], "caution": "The crystal's structure or ground state is in some doubt; see the notes after the results.", "values": {"filled_shells": {"Cs 5p": {"electrons_per_atom": 6.0, "centre_eV": -8.77, "lower_mark_eV": -8.9, "upper_mark_eV": -8.7}, "Pa 6d": {"electrons_per_atom": 1.5, "centre_eV": -4.85, "lower_mark_eV": -5.8, "upper_mark_eV": -3.5}, "Pa 5f": {"electrons_per_atom": 1.5, "centre_eV": -3.61, "lower_mark_eV": -4.8, "upper_mark_eV": -2.4}, "U 6d": {"electrons_per_atom": 1.6, "centre_eV": -4.96, "lower_mark_eV": -5.9, "upper_mark_eV": -3.7}, "U 5f": {"electrons_per_atom": 2.5, "centre_eV": -3.39, "lower_mark_eV": -4.7, "upper_mark_eV": -0.7}, "O 2p": {"electrons_per_atom": 4.6, "centre_eV": -3.87, "lower_mark_eV": -5.4, "upper_mark_eV": -2.4}}, "states_at_the_fermi_level_per_eV_per_atom": 0.6, "mean_states_per_eV_per_atom_in_ranges_from_the_fermi_level": {"−1.5 to 0 eV": 0.037, "−0.3 to 0 eV": 0.18, "0 to 0.3 eV": 0.37, "0 to 1.5 eV": 0.76}, "shares_at_the_fermi_level_percent": {"U 5f": 99}, "states_at_the_fermi_level_per_eV_per_atom_of_its_element": {"Pa 6d": 0.004, "Pa 5f": 0.018, "U 6d": 0.002, "U 5f": 3.57, "O 2p": 0.002}}, "structure": {"cell": {"a": 7.938, "c": 19.436}, "sites": [["Cs", "6c", 0, 0, 0.3764], ["Pa", "3a", 0, 0, 0], ["U", "9d", 0.5, 0, 0.5], ["O", "18h", 0.1268, 0.8732, 0.1866], ["O", "18h", 0.1303, 0.8697, 0.9369]], "relaxed_in": "r²SCAN", "starting_structure": "a calculated one from the Alexandria database"}, "ground_state": {"method": "r²SCAN", "program": "our DFT code", "energy_above_hull_meV_per_atom": 10, "magnetic_order": "ferromagnetic", "kind_of_order_is_decided_in_this_method": false}, "notes_on_the_results": {"notes": ["Within 1.5 eV of the Fermi level the density of states, per eV and atom and averaged over about 0.1 eV, is highest (2.07) at +1.10 eV. It stays above half of that from +0.93 to +1.43 eV. Unaveraged, it is under 0.002, as in a gap or a very light band, from about −2.02 to −0.12 eV.", "The remaining notes are on the crystal's structure and ground state.", "The magnetic order is undecided, since the lowest states are too close to rank with confidence.", "The ground state's Fermi level lies less than 0.1 eV above a gap of about 1.9 eV, with 1 electron between them for every 18 atoms, and about 0.1 eV below a gap of about 0.7 eV, with 2 holes between them for every 18 atoms. r²SCAN puts the filled 5f levels of protactinium and uranium too high and the empty ones too low, which can close a gap, and then makes its magnetic order unreliable. Such salts are usually insulators, so the real crystal may well have a gap."]}, "run_times": {"this_property": ["Our DFT code, r²SCAN single point with density of states (18 atoms, 6×6×6 k-mesh, 10×10×10 k-mesh for the density of states, spin-polarised): 60 s on 16 vCPUs (AMD EPYC)."]}}